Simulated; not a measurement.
{"formula": "KBe3NiF9", "space_group": "P-6c2", "property": "band gap", "method": {"name": "HSE06, without phonons or spin–orbit coupling", "program": "dft", "known_error": "In our tests on 44 magnetic insulators of 3d metals, HSE06 missed the measured gap, mostly an edge of absorption, by 0.7 eV on average, and was usually too wide."}, "notes": ["Excitations within a partly filled d shell can absorb light far below this gap.", "The remaining notes are on the crystal's structure and ground state.", "r²SCAN+U can choose the wrong magnetic order, or give one to a crystal that really has none."], "caution": "The crystal's structure or ground state is in some doubt; see the notes after the results.", "values": {"band_gap_eV": 6.8, "gap_type": "direct", "valence_top_at": "H", "conduction_bottom_at": "H", "least_direct_gap_eV": 6.8, "sizes_of_the_largest_moments_within_atomic_spheres_μB": {"Ni": 1.78}}, "structure": {"cell": {"a": 6.547, "c": 9.594}, "sites": [["K", "2a", 0, 0, 0], ["Be", "6k", 0.4484, 0.0541, 0.25], ["Ni", "2c", "1/3", "2/3", 0], ["F", "6k", 0.4223, 0.2814, 0.25], ["F", "12l", 0.0836, 0.4115, 0.1175]], "relaxed_in": "r²SCAN+U (U = 2.4 eV on Ni)", "starting_structure": "a guess, made by putting other elements into another crystal's structure, and relaxing or resizing it with learned potentials"}, "ground_state": {"method": "r²SCAN+U", "program": "dft", "energy_above_hull_meV_per_atom": 0, "band_gap_eV": 5.72, "magnetic_order": "antiferromagnetic", "kind_of_order_is_decided_in_this_method": false}, "notes_on_the_results": {"notes": ["The valence bands are as high at M, to within 0.01 eV.", "The remaining notes are on the crystal's structure and ground state.", "The magnetic order is undecided, since the lowest states are too close to rank with confidence.", "The gap depends on the order: in r²SCAN+U and on the same k-points, another state, with a net moment of 2.0 μB per formula unit, has a gap that is 0.11 eV narrower."]}, "run_times": {"this_property": ["HSE06 single point with band energies (28 atoms, 18 k-points, bands at 3 k-points, spin-polarised): 1.7 min on 16 vCPUs (Intel Xeon)."]}}